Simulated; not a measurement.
{"formula": "SrAu2In5", "space_group": "Immm", "property": "plasma frequency and Fermi velocity", "method": {"name": "r²SCAN", "program": "The DFT code and BoltzTraP2 26.3.1", "known_error": "In our tests on 28 metals, its plasma frequencies missed the measured ones by 13% in the median and were mostly too high, most of all in the magnets Fe and FeSn, at 1.7 and 2.6 times the measured."}, "notes": ["BoltzTraP2 interpolated the bands from 1272 irreducible k-points. The sums over the Fermi surface are at 300 K, without spin–orbit coupling. The plasma frequency is Drude's, unscreened. All electrons are taken to have one mean free path λ, which isn't calculated. Correlations that make electrons heavier are left out."], "structure": {"cell": {"a": 4.44, "b": 8.255, "c": 10.828}, "sites": [["Sr", "2a", 0, 0, 0], ["Au", "4j", 0.5, 0, 0.2394], ["In", "2d", 0.5, 0, 0.5], ["In", "8l", 0, 0.1912, 0.3528]], "relaxed_in": "r²SCAN", "starting_structure": "a calculated one from the Open Quantum Materials Database"}, "values": {"plasma_frequency_eV": 4.87, "rms_fermi_velocity_1e5_m_per_s": 8.33, "resistivity_times_mean_free_path_1e-16_ohm_m2": 18.1, "lowest_plasma_frequency_eV": 4.42, "highest_plasma_frequency_eV": 5.64, "resistivity_times_mean_free_path_along_best_axis_1e-16_ohm_m2": 13.8, "resistivity_times_mean_free_path_along_worst_axis_1e-16_ohm_m2": 21.8}, "ground_state": {"method": "r²SCAN", "program": "dft", "energy_above_hull_meV_per_atom": 43, "magnetic_order": "none"}, "notes_on_the_results": {"notes": ["The plasma frequency is 5.64 eV along a, 4.46 along c and 4.42 along b, with a root mean square of 4.87. On their own k-mesh, these sums have 0.32 states per eV and atom at the Fermi level.", "The resistivity times λ is 13.8 × 10⁻¹⁶ Ω m² along a, 20.9 along b and 21.8 along c, with a harmonic mean of 18.1."]}, "run_times": {"this_property": ["r²SCAN single point with band energies (8 atoms, 288 k-points, bands at 78 k-points): 39 s on 4 vCPUs (Intel Xeon).", "r²SCAN single point with band energies, 6 runs (8 atoms, 288 k-points): from 23 s (bands at 320 k-points) to 45 s (bands at 1,272 k-points) on 16 vCPUs (Intel Xeon), summing to 3.1 min.", "BoltzTraP2, band interpolation and Boltzmann transport, 4 runs (8 atoms, 4 bands): from 9 s (78 irreducible k-points) to 16 s (1,272 irreducible k-points) on 4 vCPUs (AMD EPYC), summing to 44 s.", "Together these used 55 vCPU-minutes."]}}